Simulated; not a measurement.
{"formula": "CuAuF6", "space_group": "P2_1/c", "property": "refractive index and optical absorption", "method": {"name": "r²SCAN by independent particles, moved to HSE06's gap, without excitons, local fields, phonons or spin–orbit coupling", "program": "dft", "known_error": "We have no test on magnets, and in our tests on 54 other crystals with direct gaps over 1.2 eV, it missed the refractive index measured below the gap by 3% on average."}, "notes": ["Spin–orbit coupling, which is left out, narrows the band gap by an estimated 0.07 eV, and may move the onsets by as much.", "HSE06 can hold up moments and open a false gap in a compound of more than divalent copper that is really a metal.", "The onsets share the error of HSE06's gap. In our tests on 44 magnetic insulators of 3d metals, HSE06 missed the measured gap, mostly an edge of absorption, by 0.7 eV on average, and was usually too wide.", "Coordinates of k are in the reciprocal axes of the conventional cell.", "The remaining notes are on the crystal's structure and ground state.", "r²SCAN can choose the wrong magnetic order, or give one to a crystal that really has none."], "caution": "Some of these results are doubtful; see the notes after them.", "structure": {"cell": {"a": 5.206, "b": 5.466, "c": 9.181, "beta": 124.49}, "sites": [["Cu", "2a", 0, 0, 0], ["Au", "2d", 0.5, 0, 0.5], ["F", "4e", 0.1308, 0.0236, 0.2406], ["F", "4e", 0.2358, 0.7067, 0.0544], ["F", "4e", 0.3533, 0.1871, 0.0541]], "relaxed_in": "r²SCAN", "starting_structure": "a calculated one from the Alexandria database"}, "values": {"refractive_index_at_long_wavelengths": 3.32, "electronic_permittivity": 11.0, "refractive_index_at_589_nm": 1.76, "refractive_index_at_589_nm_by_polarisation": {"along b": 1.79, "nearly perpendicular to the ab plane": 1.73, "at 10° from a": 1.77}, "birefringence_at_long_wavelengths": 0.089, "birefringence_at_589_nm": 0.056, "abbe_number": null, "onset_of_direct_absorption_at_1_per_μm_eV": 1.44, "onset_above_band_gap_eV": 0.26, "onset_of_direct_absorption_at_10_per_μm_eV": 1.48, "direct_absorption_at_589_nm_per_μm": 54, "efficiency_of_an_ideal_solar_cell_0.5_μm_thick_by_direct_absorption_percent": 25.3}, "ground_state": {"method": "r²SCAN", "program": "dft", "energy_above_hull_meV_per_atom": 44, "magnetic_order": "ferrimagnetic"}, "notes_on_the_results": {"notes": ["Every transition is moved up by 0.99 eV, which makes the least direct gap 1.41 eV, as in HSE06. The band gap in HSE06 is 1.17 eV, and without phonons nothing is absorbed between the two.", "The transition across r²SCAN's least direct gap, at the zone-boundary point k = (0.5, 0, 0), is weak: its Kane energy 2|p|²/m is 0.60 eV, as a mean over polarisations. Several states lie at each end, and the Kane energy is summed over those at one end. The first transition at that point whose mean Kane energy is 1 eV or more lies 0.11 eV higher. But absorption is strong just above that gap, so the transition across the least direct gap doesn't describe the edge.", "The polarisations' onsets lie close together: their spread, from where one reaches 1 per μm to where all do, is 0.02 eV.", "Up to 8 eV, the mean ε₂, smoothed by 0.1 eV, has peaks of 46 at 1.6 eV, 8.9 at 3.5 eV, 4.2 at 4.9 eV and 1.2 at 7.1 eV.", "Light of 589 nm lies above the direct gap, so the index there is the real part of a complex one, which we haven't tested and which can change fast with the wavelength. The mean index doesn't rise from 656 nm to 486, where it is 1.51 and 0.44, so it has no Abbe number.", "Sunlight (AM1.5G) offers 41.2 mA/cm² above the band gap of 1.17 eV, of which a film 500 nm thick on a mirror, with no reflection at its front, absorbs 31.5 by direct transitions. With only the radiative loss of a perfect absorber with that gap, a film's efficiency would be 25.3%. That is as uncertain as the absorption near the edge.", "The shift exceeds the gap that it corrects, so the strength of the absorption near the edge is uncertain. Where that absorption is strong, the index is uncertain too, even at long wavelengths. In a magnet one shift for all transitions is crude, and those within an ion's own shell, which colour many such crystals, are missing. If p, d or f levels of Au form a band edge, spin–orbit coupling mixes them, which can brighten a weak or forbidden transition, though not one that parity forbids.", "The remaining notes are on the crystal's structure and ground state.", "Without a U, the gap in r²SCAN of a compound with moments on an open d shell can be several times too narrow."]}, "run_times": {"this_property": ["HSE06 single point with band energies (16 atoms, 36 k-points, bands at 11 k-points, spin-polarised): 42 s on 16 vCPUs (AMD EPYC).", "r²SCAN single point with independent-particle optics (16 atoms, 200 k-points, 100-point k-mesh for the optics, 128 bands, k·p interpolation between the k-points, spin-polarised): 39 s on 16 vCPUs (AMD EPYC).", "r²SCAN single point with independent-particle optics (16 atoms, 200 k-points, 1 k-point for the optics, 19 empty bands, spin-polarised): 47 s on 16 vCPUs (AMD EPYC).", "Together these used 34 vCPU-minutes."]}}